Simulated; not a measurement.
{"formula": "HfCo", "space_group": "Cmcm", "property": "orbital make-up of the electronic states", "method": {"name": "r²SCAN, with Löwdin's projections of the states", "program": "our DFT code", "known_error": "In our tests on 61 crystals, our DFT code and VASP agreed within 0.05 eV on a centre and 1 point on a share nine times in ten, but another choice of orbitals often changes a share by 10 to 60% of itself, and typically moves a centre by 0.1 eV, or by 0.3 for an early metal's d and 0.7 for a metal's p."}, "notes": ["Our DFT code projects the states on free atoms' orbitals, made orthogonal by Löwdin's method, and our own script averages over energy, so counts and shares are approximate.", "A shell's centre is the mean energy of the middle 80% of its filled states, over all its element's atoms, and its marks are the means around their 10% and 90% points. Its count includes its share of the bonds, so a formally empty shell has one too.", "Energies are from the Fermi level, and states are counted down to −12 eV, or −17 for Hf 5d. A shell may have gaps between its marks, so its centre is a mean and needn't be a level. Weight in a distant band can pull a mark far out, and the centre too.", "Densities of states are of both spins, and are converged to about 5%, except beside narrow peaks and in dips. Those at the Fermi level are averaged over about 0.1 eV, so beside a steep edge they take in its tail.", "The rest of the states lies in shells that aren't named, such as most elements' outer s, or in no orbital, as between the atoms. Most metals' empty p shells aren't projected on, so their neighbours' counts and shares take in part of that weight.", "These states are calculated without spin–orbit coupling, which would split Hf 5d.", "The remaining notes are on the crystal's structure and ground state.", "r²SCAN puts the magnetic metals Cr, Fe and Co too low in energy beside many of their compounds, so one that has been made can seem unstable, most of all where that element is among its competing phases.", "r²SCAN can give a metal moments that are too large, or that the real one lacks, and can choose the wrong order."], "structure": {"cell": {"a": 3.154, "b": 18.591, "c": 4.319}, "sites": [["Hf", "4c", 0, 0.0607, 0.25], ["Hf", "4c", 0, 0.8075, 0.25], ["Co", "4c", 0, 0.4375, 0.25], ["Co", "4c", 0, 0.669, 0.25]], "relaxed_in": "r²SCAN", "starting_structure": "a calculated one from the Open Quantum Materials Database"}, "values": {"filled_shells": {"Hf 5d": {"electrons_per_atom": 3.1, "centre_eV": -2.46, "lower_mark_eV": -4.3, "upper_mark_eV": -0.7}, "Co 3d": {"electrons_per_atom": 7.8, "centre_eV": -2.13, "lower_mark_eV": -3.5, "upper_mark_eV": -1.0}}, "states_at_the_fermi_level_per_eV_per_atom": 0.33, "mean_states_per_eV_per_atom_in_ranges_from_the_fermi_level": {"−1.5 to 0 eV": 1.05, "−0.3 to 0 eV": 0.4, "0 to 0.3 eV": 0.41, "0 to 1.5 eV": 0.7}, "shares_at_the_fermi_level_percent": {"Hf 5d": 48, "Co 3d": 28, "the rest": 24}, "states_at_the_fermi_level_per_eV_per_atom_of_its_element": {"Hf 5d": 0.32, "Co 3d": 0.19}}, "ground_state": {"method": "r²SCAN", "program": "our DFT code", "energy_above_hull_meV_per_atom": 78, "magnetic_order": "antiferromagnetic"}, "notes_on_the_results": {"notes": ["Within 1.5 eV of the Fermi level the density of states, per eV and atom and averaged over about 0.1 eV, is highest (1.92) at −1.35 eV. Within 1.5 eV of the Fermi level it is lowest (0.33) at the Fermi level.", "The remaining notes are on the crystal's structure and ground state.", "The crystal lies 78 meV per atom above another structure of this formula, a measured one (COD 1525530) in space group Pm-3m."]}, "run_times": {"this_property": ["Our DFT code, r²SCAN single point with density of states (16 atoms, 264 k-points, 1,260-point k-mesh for the density of states, spin-polarised): 1.8 min on 16 vCPUs (AMD EPYC)."]}}